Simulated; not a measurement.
{"formula": "Tl4Pa3SbO12", "space_group": "Im-3m", "property": "Bader charges", "method": {"name": "r²SCAN, with Bader's analysis of the density", "program": "our DFT code", "known_error": "In our tests on over 100 crystals, our DFT code's and VASP's mean charges of an element differed by 0.01 e in the median, and by about 0.3 e at most, in perchlorates, where our DFT code's match a calculation with all the electrons."}, "notes": ["A Bader charge is not an oxidation state: in a salt it's usually smaller, and in an alloy it also counts how the atoms share the space.", "Our own script averages the atoms' charges, and gives any maximum of the density on a bond between two like atoms of a non-metal or metalloid to those atoms.", "The values leave out spin–orbit coupling.", "The remaining notes are on the crystal's structure and ground state.", "Few compounds of Pa have been made, so a missing competing phase is likelier than usual.", "Where empty 5f levels set the gap, that in r²SCAN can be far narrower than a hybrid functional's, and we haven't tested it against measurement.", "With spin–orbit coupling a gap in r²SCAN is usually too narrow, so it needn't be nearer the real one than the gap without."], "structure": {"cell": {"a": 8.587}, "sites": [["Tl", "8c", 0.25, 0.25, 0.25], ["Pa", "6b", 0, 0.5, 0.5], ["Sb", "2a", 0, 0, 0], ["O", "12d", 0.25, 0, 0.5], ["O", "12e", 0.2378, 0, 0]], "relaxed_in": "r²SCAN", "starting_structure": "a calculated one from the Alexandria database"}, "values": {"mean_charges_e": {"Tl": 0.75, "Pa": 2.98, "Sb": 2.99, "O": -1.24}, "mean_basin_volumes_Å3": {"Tl": 24.4, "Pa": 15.3, "Sb": 9.6, "O": 13.6}}, "ground_state": {"method": "r²SCAN", "program": "our DFT code", "energy_above_hull_meV_per_atom": 34, "magnetic_order": "none"}, "run_times": {"this_property": ["Our DFT code, r²SCAN single point with Bader charges (20 atoms, 5×5×5 k-mesh): 35 s on 4 vCPUs (Intel Xeon)."]}}